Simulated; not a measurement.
{"formula": "ReIn2H5", "space_group": "I4mm", "property": "effective masses", "method": {"name": "r²SCAN+rVV10 without spin–orbit coupling or phonons, as the bare bands' conductivity masses, averaged over each edge's carriers at 300 K", "program": "The DFT code and BoltzTraP2 26.3.1", "known_error": "In our tests against HSE06 with spin–orbit coupling, r²SCAN's mean masses were 8% off for the electrons of 12 semiconductors and 13% off for the holes of nine, which were mostly too light."}, "notes": ["A carrier's mass is the harmonic mean over directions.", "The distance to the next band is the least at one k-point, among the states within 0.1 eV of the edge.", "Coordinates of k are in the reciprocal axes of the conventional cell.", "The remaining notes are on the crystal's structure and ground state.", "The gap in r²SCAN+rVV10 is typically 20 to 30% too narrow, by our tests."], "structure": {"cell": {"a": 5.148, "c": 8.077}, "sites": [["Re", "2a", 0, 0, 0], ["In", "4b", 0, 0.5, 0.0861], ["H", "2a", 0, 0, 0.2066], ["H", "8c", 0.1899, 0.1899, 0.879]], "relaxed_in": "r²SCAN+rVV10", "starting_structure": "a calculated one from the Alexandria database"}, "values": {"electron_mass_mₑ": 0.44, "electron_masses_by_direction_mₑ": {"in the ab plane": 0.41, "along c": 0.5}, "electron_density_of_states_mass_mₑ": 0.43, "effective_density_of_conduction_states_at_300_K_per_cm3": 7e+18, "conduction_bottom_at": "Γ", "distance_to_the_next_conduction_band_eV": 1.11, "hole_mass_mₑ": 0.64, "hole_masses_by_direction_mₑ": {"in the ab plane": 0.46, "along c": 3.3}, "hole_density_of_states_mass_mₑ": 2.3, "effective_density_of_valence_states_at_300_K_per_cm3": 8.6e+19, "valence_top_at": "near k = (0.42, 0, 0.02)", "distance_to_the_next_valence_band_eV": 0.8}, "ground_state": {"method": "r²SCAN+rVV10", "program": "dft", "energy_above_hull_meV_per_atom": 45, "magnetic_order": "none"}, "run_times": {"this_property": ["r²SCAN+rVV10 single point with band energies, 2 runs (8 atoms, 5×5×5 k-mesh): 6 s (bands at 1 k-point) and 8 s (bands at 59 k-points) on 4 vCPUs (Intel Xeon).", "r²SCAN+rVV10 single point with band energies, 5 runs (8 atoms, 5×5×5 k-mesh): from 6 s to 16 s (both of those: bands at 320 k-points) on 16 vCPUs (Intel Xeon), summing to 49 s.", "BoltzTraP2, band interpolation and Boltzmann transport (8 atoms, 3 bands, 660 irreducible k-points): 26 s on 4 vCPUs (Intel Xeon).", "Together these used 16 vCPU-minutes."]}}